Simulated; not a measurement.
{"formula": "InGaWO6", "space_group": "P-31c", "property": "band gap under pressure", "method": {"name": "r²SCAN, from cells of slightly less and more volume with the shape and atoms relaxed, at 0 K", "program": "dft", "known_error": "In our tests of r²SCAN on nine mostly stiff crystals without moments, the gap's dE/d ln V was on average 1.0 eV from the measured one and its dE/dP 7 meV per GPa, though a soft crystal's error per GPa can be many times that."}, "notes": ["The slopes leave out spin–orbit coupling, which can change them.", "The remaining notes are on the crystal's structure and ground state.", "In a wide-gap oxide of Ti, V, Nb, Ta, Mo or W, the gap in r²SCAN is typically 0 to 15% below the measured edge of absorption, by our tests."], "structure": {"cell": {"a": 5.064, "c": 9.211}, "sites": [["In", "2b", 0, 0, 0], ["Ga", "2c", "1/3", "2/3", 0.25], ["W", "2d", "2/3", "1/3", 0.25], ["O", "12i", 0.0084, 0.3593, 0.6356]], "relaxed_in": "r²SCAN", "starting_structure": "a calculated one from the Alexandria database"}, "values": {"gap_slope_with_pressure_meV_per_GPa": 15.2, "gap_slope_with_log_volume_eV": -2.69, "least_direct_gap_slope_with_log_volume_eV": -2.18, "hydrostatic_bulk_modulus_GPa": 177}, "ground_state": {"method": "r²SCAN", "program": "dft", "energy_above_hull_meV_per_atom": 42, "band_gap_eV": 3.09, "band_gap_with_spin_orbit_eV": 3.07, "magnetic_order": "none"}, "notes_on_the_results": {"notes": ["With 2% less and more volume (steps of 0.02 in ln V), and the shape and atoms relaxed, the pressure changes by +3.70 and −3.37 GPa, which is a bulk modulus of 177 GPa. Each 1% of volume changes a by 0.23% and c by 0.54%.", "The r²SCAN gap changes by +51 meV when squeezed and by −56 meV when stretched, so dE/d ln V is −2.69 eV and dE/dP is 15.2 meV per GPa.", "The least direct gap changes by +43 meV when squeezed and by −44 meV when stretched, so its dE/d ln V is −2.18 eV and its dE/dP is 12.3 meV per GPa."]}, "run_times": {"this_property": ["r²SCAN relaxation in a fixed cell, 5 runs (18 atoms, 256 k-points): from 7 s (1 step) to 15 s (4 steps) on 16 vCPUs (AMD EPYC), summing to 54 s.", "r²SCAN single point with band energies, 3 runs (18 atoms, 48 k-points, bands at 27 k-points): 11 to 12 s each on 4 vCPUs (AMD EPYC), summing to 34 s.", "Together these used 17 vCPU-minutes."]}}